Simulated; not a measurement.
{"formula": "Hf4Co2Zn5", "space_group": "P2/m", "property": "magnetic ground state among collinear orders", "method": {"name": "r²SCAN", "program": "dft", "known_error": "On metals of V to Ni other than oxides and halides in our tests, it told rightly whether a magnet has a net moment or is an antiferromagnet in 82 of 96, made strong magnets' net moments 14% too large on average, and gave moments to 13 of 22 that have no magnetic order. Its competing phases and elements may have used any of our builds. Put on one zero, their energies agreed within 0.13 meV per atom in nine of ten, but about one magnetic run in fifty ended in another state."}, "notes": ["The moments are spins alone, and a site's is that within a sphere whose radius is about 0.4 of its atom's shortest bond.", "A label such as Hf2 counts that element's sites, in the structure's order.", "The values with spin–orbit coupling rest on a further run, with no atom moved and the spins started along c. All the others leave it out.", "r²SCAN puts the magnetic metals Cr, Fe and Co too low in energy beside many of their compounds, so one that has been made can seem unstable, most of all where that element is among its competing phases.", "Plain r²SCAN's moments in the antiferromagnetic metals that we tested were about right where the measured ones are large, but 1 to 2 μB too high where those are about 2 μB or less. Plain r²SCAN also gives moments, small or large, to many metals that have no magnetic order."], "caution": "Some of these results are doubtful; see the notes after them.", "values": {"magnetic_order": "antiferromagnetic", "kind_of_order_is_decided_in_this_method": true, "net_moment_μB_per_formula_unit": 0.0, "site_moments_μB": {"Hf2": [0.06, -0.06], "Co": [0.65, -0.65]}, "with_spin_orbit": {"sizes_of_spin_moments_μB": {"Co": 0.64}}, "without_it_on_the_same_k_points": {"sizes_of_spin_moments_μB": {"Co": 0.65}}, "list_of_orders": [{"order": "the ground state's order (spins opposed in all of the Co–Co pairs at 2.57 Å, none at 6.27 Å, all at 6.30 Å and none at 6.47 Å)", "energy_meV_per_magnetic_atom": -9.2}, {"order": "spins opposed in all of the Co–Co pairs at 2.57 Å, none at 6.27 Å, none at 6.30 Å and none at 6.47 Å", "energy_meV_per_magnetic_atom": -7.0}, {"order": "spins opposed in all of the Co–Co pairs at 2.57 Å, none at 6.27 Å, none at 6.30 Å and all at 6.47 Å", "energy_meV_per_magnetic_atom": -5.7}, {"order": "spins opposed in all of the Co–Co pairs at 2.57 Å, none at 6.27 Å, all at 6.30 Å and all at 6.47 Å", "energy_meV_per_magnetic_atom": -5.0}, {"order": "parallel spins (0.5 μB on Co)", "energy_meV_per_magnetic_atom": 0}]}, "structure": {"cell": {"a": 6.733, "b": 3.134, "c": 8.657, "beta": 92.89}, "sites": [["Hf", "2m", 0.2649, 0, 0.551], ["Hf", "2m", 0.3412, 0, 0.1391], ["Co", "2n", 0.4356, 0.5, 0.3579], ["Zn", "1b", 0, 0.5, 0], ["Zn", "2n", 0.0548, 0.5, 0.3071], ["Zn", "2n", 0.3002, 0.5, 0.8438]], "relaxed_in": "r²SCAN", "starting_structure": "a calculated one, made by putting other elements into a structure from the Materials Project or the Crystallography Open Database and relaxing it with the learned potential PET-OMat"}, "ground_state": {"method": "r²SCAN", "program": "dft", "energy_above_hull_meV_per_atom": 87}, "notes_on_the_results": {"notes": ["By their coarse meshes of k-points, the list's energies can be several meV off.", "Spins are opposed in all of the Co–Co pairs at 2.57 Å and in none at 3.13 Å. The spins form (1 0 −2) layers 1.6 to 2.1 Å apart, two up and two down.", "This is the lowest state found from 17 collinear starts. The list's distances and energies, per Co, are from rougher runs with fewer k-points, on the structure relaxed from parallel spins. With the full k-points, and relaxed only where that promised a gain, this state lies 8.9 meV per Co below parallel spins. Relaxing this order promised next to no gain, so its structure is the one to which the parallel start relaxed. The list leaves out further states, from +0.7 up."]}}